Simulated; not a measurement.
{"formula": "CaFeC", "space_group": "P4/nmm", "property": "one free layer's structure and bands, and the energy to peel it off the crystal", "method": {"name": "r²SCAN+rVV10", "program": "dft", "known_error": "Layers with moments or a Hubbard U are all but untested against measurement, and in our tests of r²SCAN+rVV10 on others its exfoliation energies lay within the wide scatter of measurements for three crystals and 35% under the one measurement for a fourth, and of gapless layers only graphene has been compared, whose work function it put 0.3 eV too low."}, "notes": ["Those differ slightly, which adds to the error of any difference between the runs, and can by itself fail a check.", "Energies are for each Å² that the layer has in the crystal.", "The layer's values leave out spin–orbit coupling.", "r²SCAN can give a metal moments that the real one lacks, so the layer's may be false, and so may the bands that it has with them.", "The layer was relaxed with about 14 Å of vacuum between its images, keeping its symmetry, and wasn't tested for distortions or unstable vibrations. Its cell is converged to about 0.3% by its stress, with any steps made between relaxations in fixed cells.", "The space group and the ground state are the bulk crystal's, as are the sizes of the errors in the later notes, though their warnings about the method hold for the layer too.", "The remaining notes are on the crystal's structure and ground state.", "r²SCAN puts the magnetic metals Cr, Fe and Co too low in energy beside many of their compounds, so one that has been made can seem unstable, most of all where that element is among its competing phases.", "r²SCAN+rVV10 can give a metal moments that are too large, or that the real one lacks, and can choose the wrong order."], "caution": "Some of these results are doubtful; see the notes after them.", "values": {"exfoliation_energy_meV_per_Å2": 81.1, "exfoliation_energy_meV_per_atom": 161, "layer_band_gap_eV": 0.0, "layer_states_at_fermi_level_per_eV_per_atom": 0.43, "layer_work_function_eV": 3.46, "layer_magnetic_order": "ferromagnetic", "layer_net_moment_μB_per_formula_unit": 0.44, "layer_thickness_between_outermost_nuclei_Å": 4.75, "layer_strain_when_freed_percent": -2.6, "layer_spacing_in_the_crystal_Å": 8.04, "shortest_contact_between_layers_Å": 4.12}, "structure": {"free_layer": {"layer_group_in_its_standard_setting": "p4/nmm", "cell": {"a": 3.367, "b": 3.367, "gamma": 90.0}, "columns": ["element", "x", "y", "height_Å", "moment_within_its_sphere_μB"], "atoms": [["Ca", 0.5, 0.5, -2.374, -0.04], ["Ca", 0.0, 0.0, 2.374, -0.04], ["Fe", 0.0, 0.5, 0.0, 0.65], ["Fe", 0.5, 0.0, 0.0, 0.65], ["C", 0.0, 0.0, -0.979, -0.06], ["C", 0.5, 0.5, 0.979, -0.06]], "relaxed_in": "r²SCAN+rVV10"}, "bulk_crystal": {"origin_choice": 2, "cell": {"a": 3.456, "c": 8.039}, "sites": [["Ca", "2c", 0.25, 0.25, 0.294], ["Fe", "2a", 0.75, 0.25, 0], ["C", "2c", 0.25, 0.25, 0.8939]], "relaxed_in": "r²SCAN+rVV10", "starting_structure": "a calculated one from the Open Quantum Materials Database"}}, "ground_state": {"method": "r²SCAN+rVV10", "program": "dft", "energy_above_hull_meV_per_atom": 167, "magnetic_order": "antiferromagnetic"}, "notes_on_the_results": {"notes": ["Some of the moments that the layer has in the crystal died or turned over when it was freed, and no other order was tried.", "The shortest contact between the crystal's layers is Ca–Ca, which may be partly a chemical bond, unlike those in the van der Waals crystals of our tests."]}, "run_times": {"this_property": ["r²SCAN+rVV10 single point, 2 runs (6 atoms, 2,304 k-points, spin-polarised): 23 to 47 s each on 16 vCPUs (AMD EPYC).", "r²SCAN+rVV10 single point (6 atoms, 289 k-points, spin-polarised, cell with vacuum): 29 s on 4 vCPUs (AMD EPYC).", "r²SCAN+rVV10 single point, 2 runs (6 atoms, 256 k-points, spin-polarised, cell with vacuum): 3.5 to 9.4 min each on 4 vCPUs (AMD EPYC).", "r²SCAN+rVV10 relaxation in a fixed cell, 4 runs (6 atoms, 256 k-points, spin-polarised, cell with vacuum): from 11 s (4 steps) to 15 s (5 steps) on 16 vCPUs (AMD EPYC), summing to 51 s.", "r²SCAN+rVV10 single point with band energies (6 atoms, 289 k-points, bands at 126 k-points, spin-polarised, cell with vacuum): 23 s on 16 vCPUs (AMD EPYC).", "Together these used 92 vCPU-minutes."]}}